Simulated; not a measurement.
{"formula": "Mo2RuB2", "space_group": "Pnnm", "property": "dilute substitutional solute", "of": {"solute": "Al"}, "method": {"name": "r²SCAN supercell, relaxed in a fixed cell and corrected for its strain", "program": "dft", "known_error": "In pure non-magnetic metals, plain r²SCAN missed 22 measured heats of solution by 0.13 eV on average and up to 0.5, 32 changes of volume by 0.6 Å³ and up to 3.8, with transition metals' the worst, and 18 bindings with a vacancy by 0.07 eV and up to 0.2, and all three heats at saturation were 0.3 to 0.7 eV too high; no compound was checked."}, "notes": ["One atom of Al took the place of one of Ru or Mo or B in a supercell of 80 atoms that repeats every 9.7 Å, and the atoms were relaxed in the fixed cell. Each of five unlike sites was calculated.", "An element's sites are numbered in the order in which the structure lists them."], "structure": {"cell": {"a": 7.473, "b": 9.578, "c": 3.077}, "sites": [["Mo", "4g", 0.0775, 0.1389, 0], ["Mo", "4g", 0.3075, 0.8693, 0], ["Ru", "4g", 0.1187, 0.6069, 0], ["B", "4g", 0.3788, 0.2662, 0], ["B", "4g", 0.3857, 0.46, 0]], "relaxed_in": "r²SCAN", "starting_structure": "a calculated one from the Materials Project"}, "values": {"replaces": "Ru", "heat_of_solution_from_its_element_eV": -0.32, "chemical_potential_of_the_replaced_atom_for_that_heat_from_its_element_eV": 0.0, "heat_of_solution_at_saturation_eV": 1.59, "change_of_volume_Å3_per_solute_atom": 0.2}, "ground_state": {"method": "r²SCAN", "program": "dft", "energy_above_hull_meV_per_atom": 15, "magnetic_order": "none"}, "notes_on_the_results": {"notes": ["Its heat of solution on Ru is −0.32 eV, counted from fcc Al (space group Fm-3m), so dissolving it gives off heat. That is for the growth of the host that favours the solute most, with a chemical potential, counted from the element at 0 K, of 0.00 eV for Ru, in equilibrium with elemental Ru. The heat would be −0.24 eV on Mo2, 0.21 eV on Mo1, 0.97 eV on B1 and 1.86 eV on B2, in the growth that favours each. So those differences needn't be site preferences. The Al prefers the site of Ru to that of Mo2 by 0.08 eV where the host is grown poorest in Ru or Mo, and the site of Ru to that of Mo2 by 0.14 eV where it is poorest in B. At saturation the heat on Ru is 1.59 eV, with chemical potentials, counted from the elements at 0 K, of −1.91 eV for Al and 0.00 eV for Ru, in equilibrium with elemental Ru, solid MoB from the Materials Project and solid Mo₂Ru₅AlB₂ from Alexandria. That heat depends on how stable solid Mo₂Ru₅AlB₂ really is, for which only a predicted structure was used. The higher the heat at saturation, the less dissolves.", "With the Al on Ru, relaxing moves the nearest atoms: 3 B by 0.01 Å outwards on average. The Al ends 0.11 Å off the site, and as nearest neighbours has 3 B at 2.26 to 2.39 Å and 1 Ru at 2.60 Å. By the cell's stress and the host's bulk modulus, each atom of Al would hardly change the crystal's volume, by 0.2 Å³. This state has no moments, and no run started with one on the solute.", "On Mo2 the Al would change the volume by −1.3 Å³, and has 5 B at 2.37 to 2.55 Å and 4 Ru at 2.66 Å. On Mo1 it would change the volume by −1.8 Å³, and has 7 B at 2.34 to 2.44 Å, 3 Ru at 2.61 to 2.80 Å and 2 Mo at 2.78 Å. On B1 it would change the volume by +9.1 Å³, and has 1 B at 2.17 Å, 2 Ru at 2.31 Å and 6 Mo at 2.51 to 2.56 Å. On B2 it would change the volume by +9.3 Å³, and has 2 B at 2.12 Å, 1 Ru at 2.36 Å and 6 Mo at 2.40 to 2.47 Å.", "No site between the atoms was calculated. Each cell was relaxed again after the Al had been pushed 0.3 Å off its place, so that no symmetry could hold it. That gained no more than 0.02 eV. A lower form may still have been missed. Zero-point motion and the entropy of vibrations are left out."]}, "run_times": {"this_property": ["Choice of a supercell: 2 s on 16 vCPUs (AMD EPYC).", "r²SCAN single point, 13 runs: from 19 s (20 atoms, 756 k-points) to 4.2 min (80 atoms, 189 k-points) on 16 vCPUs, summing to 28 min.", "r²SCAN relaxation in a fixed cell, 15 runs (80 atoms, 3×3×3 k-mesh): from 47 s (5 steps) to 2.1 min (6 steps) on 16 vCPUs, summing to 20 min.", "Together these used 13 vCPU-hours.", "Its runs, timed or not, include those on the perfect crystal, but not any shared ones behind its elements' energies and its competing phases."]}}